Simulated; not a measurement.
{"formula": "LiTl", "space_group": "Pm-3m", "property": "relaxed structure and formation energy", "method": {"name": "r²SCAN", "program": "our DFT code", "known_error": "On alloys and other crystals with few anions or none in our tests, it missed measured formation enthalpies by 0.05 eV per atom and volumes by 1.5% on average. Its competing phases and elements may have used one too. Put on one zero, their energies agreed within 0.13 meV per atom in nine of ten, but about one magnetic run in fifty ended in another state."}, "notes": ["A learned potential took the relaxation's first steps, and DFT finished it. No distortion of lower symmetry was looked for, except any that an order of spins or orbitals brings, so the crystal may be unstable against one.", "The values with spin–orbit coupling rest on a further run, with no atom moved. All the others leave it out. In our tests on six compounds, our DFT code and VASP differed by 0.01 eV per atom on average in the coupling's effect on the formation energy.", "The hull is built from a list of measured and predicted phases of these elements, in the same method. Most of those were relaxed by a learned potential and then loosely by DFT, which in a few left the potential's cell as it was.", "Without spin–orbit coupling, which lowers free atoms of Tl, Pb, Bi and Po, the cohesive energy is too high.", "The states at the Fermi level are averaged over about 0.1 eV.", "The formation energy is relative to bcc Li and hcp Tl."], "structure": {"cell": {"a": 3.446}, "sites": [["Li", "1a", 0, 0, 0], ["Tl", "1b", 0.5, 0.5, 0.5]], "relaxed_in": "r²SCAN", "before_relaxation": {"source": "a measured one from the Crystallography Open Database", "space_group": "Pm-3m", "cell": {"a": 3.438}, "sites": [["Li", "1a", 0, 0, 0], ["Tl", "1b", 0.5, 0.5, 0.5]]}}, "values": {"formation_energy_eV_per_atom": -0.251, "energy_above_hull_meV_per_atom": 0, "cohesive_energy_eV_per_atom": 2.08, "band_gap_eV": 0.0, "states_at_fermi_level_per_eV_per_atom": 0.33, "unenhanced_sommerfeld_coefficient_mJ_per_K2_per_mol_of_atoms": 0.78, "density_g_per_cm3": 8.57, "volume_Å3_per_atom": 20.46, "magnetic_order": "none", "formation_energy_with_spin_orbit_eV_per_atom": -0.296, "band_gap_with_spin_orbit_eV": 0.0, "states_at_fermi_level_with_spin_orbit_per_eV_per_atom": 0.28, "dimensions_of_bonding": 3, "is_polar": false, "nearest_neighbours_Å": {"Li–Tl": 2.98}, "neighbours": {"Li": "8 Tl at 2.98 Å and 6 Li at 3.45 Å", "Tl": "8 Li at 2.98 Å and 6 Tl at 3.45 Å"}, "lowest_mixture_of_other_formulas": [{"formula": "Li5Tl6", "space_group": "Immm", "share_of_atoms": 0.688, "formation_energy_eV_per_atom": -0.204, "structure_is_from": "Alexandria"}, {"formula": "Li3Tl2", "space_group": "R-3m", "share_of_atoms": 0.312, "formation_energy_eV_per_atom": -0.269, "structure_is_by_analogy": true}], "energy_above_that_mixture_meV_per_atom": -26}, "measured": ["Measured at an unlisted temperature: a = 3.438 Å (Physica Status Solidi, Sectio A: Applied Research 51, 183, 1979; COD 1537705). The relaxed volume is 0.7% larger.", "Measured: formation enthalpy -53.55 kJ/mol (293 K, quoted from Kubaschewski).", "Measured: formation enthalpy -0.2775 eV/atom (293 K, quoted from Kubaschewski).", "Measured: formation enthalpy -53.6 kJ/mol (B2).", "Measured: volume 20.27 Å³/atom (diffraction).", "Measured: volume 20.32 Å³/atom (diffraction)."], "notes_on_the_results": {"notes": ["Learned potentials relaxed some other structures of this formula and put them higher, and DFT didn't calculate them. The nearest are in space groups Fd-3m, Cmce and P6_3/mmc, and are estimated to lie about 70, 95 and 145 meV per atom higher.", "The relaxed crystal is itself among the listed phases, one from the Materials Project, and the Materials Project or the COD lists a sample in its space group.", "No moments survive from a start with parallel spins."]}, "run_times": {"relaxation_and_ground_state": ["Our DFT code, r²SCAN single point, 3 runs (2 atoms): from 2 s (1,372 k-points, light settings) to 5 s (1,372 k-points, spin-polarised, light settings) on 4 vCPUs (AMD EPYC), summing to 11 s.", "Our DFT code, r²SCAN relaxation, 2 runs (2 atoms, 4 steps): 4 s (2,000 k-points) and 5 s (5,324 k-points) on 4 vCPUs (AMD EPYC).", "Our DFT code, r²SCAN single point with band energies (2 atoms, 1,024 k-points, bands at 190 k-points): 3 s on 4 vCPUs (AMD EPYC).", "Our DFT code, r²SCAN single point with density of states (2 atoms, 3,456 k-points): 5 s on 4 vCPUs (AMD EPYC).", "Our DFT code, r²SCAN+SOC single point with density of states (2 atoms, 3,456 k-points): 10 s on 4 vCPUs (AMD EPYC).", "Together these used 2.5 vCPU-minutes."]}}